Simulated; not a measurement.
{"formula": "PbCdZnO4", "space_group": "Imma", "property": "Bader charges", "method": {"name": "r²SCAN, with Bader's analysis of the density", "program": "our DFT code", "known_error": "In our tests on over 100 crystals, our DFT code's and VASP's mean charges of an element differed by 0.01 e in the median, and by about 0.3 e at most, in perchlorates, where our DFT code's match a calculation with all the electrons."}, "notes": ["A Bader charge is not an oxidation state: in a salt it's usually smaller, and in an alloy it also counts how the atoms share the space.", "Our own script averages the atoms' charges, and gives any maximum of the density on a bond between two like atoms of a non-metal or metalloid to those atoms.", "The values leave out spin–orbit coupling.", "The remaining notes are on the crystal's structure and ground state.", "The gap of an oxide of Zn, Cd, In or tetravalent Sn in r²SCAN is often half the real one."], "values": {"mean_charges_e": {"Pb": 2.06, "Cd": 1.28, "Zn": 1.35, "O": -1.17}, "mean_basin_volumes_Å3": {"Pb": 13.8, "Cd": 13.6, "Zn": 11.9, "O": 13.8}}, "structure": {"cell": {"a": 6.284, "b": 6.617, "c": 9.07}, "sites": [["Pb", "4a", 0, 0, 0], ["Cd", "4c", 0.25, 0.25, 0.25], ["Zn", "4e", 0, 0.25, 0.642], ["O", "8h", 0, 0, 0.236], ["O", "8i", 0.2405, 0.25, 0.995]], "relaxed_in": "r²SCAN", "starting_structure": "a calculated one from the Alexandria database"}, "ground_state": {"method": "r²SCAN", "program": "our DFT code", "energy_above_hull_meV_per_atom": 58, "magnetic_order": "none"}, "run_times": {"this_property": ["Our DFT code, r²SCAN single point with Bader charges (14 atoms, 192 k-points): 35 s on 4 vCPUs (Intel Xeon)."]}}